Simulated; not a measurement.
{"material": "amorphous Nb₂Ti₂O₉ on InGaAs₂", "family": "amorphous insulators on silicon, germanium and other cubic channels", "design": {"channel": "InGaAs2", "host": "Ti", "guest": "Nb", "share": 0.5, "nitrogen": 0}, "what": "one cell of amorphous Nb₂Ti₂O₉", "formula": "Nb16Ti16O72", "method": "Quenched from the melt with the learned potential PET-MAD, which also gave the vibrations, and relaxed with its cell in r²SCAN (our DFT code). The gap with vibrations is from one snapshot, so its difference from the gap at rest is noisy. A gap is at Γ. It passes over one filled level for every 20 anions, and up to as many empty ones that are spread over fewer than ten atoms. The optical permittivity is from r²SCAN in VASP.", "check_against_measurements": {"summary": "This method failed its check, against internal photoemission from one group on 12 channels and photoemission from seven groups on silicon. Between channels, a change in the insulator's conduction edge over the channel's valence edge was 0.68 eV off (root mean square), where 0.5 was allowed and predicting no change gives 0.70. A change of insulator was 0.69 eV off for electrons, against 0.64, and 0.87 for holes, against 0.92. Without silica, both were about twice as far off as predicting no change. Against internal photoemission, the conduction edges of insulators other than silica lay 0.5 eV too low on silicon, on average, and 0.5 eV too high on germanium. Barriers for holes were 0.7 eV too high on average, and Al₂O₃'s and HfO₂'s on silicon 0.9 to 2.3 eV too high. Nine of the alloy channels weren't compared, SiGe among them. The channel's gap, which the barrier for electrons subtracts, is unchecked, as are the density, the permittivity and the bonds.", "properties": {}}, "caveats": ["By our own rule, a cell is partly crystallised if its cations' strongest Bragg peak is over half a perfect crystal's. Glassy ones have 0.15 to 0.4 of it, and some lie between.", "The hybrid's gaps of these glasses can miss those of real films by about 2 eV either way. Silica's is 9.9 eV against a measured 8.9 (Afanas'ev and Stesmans, 2000)."], "quench_ps": 14.7, "partly_crystallised": false, "density_g_cm3": 3.011, "optical_permittivity_zz": 3.288, "gap_ev": {"r2scan": 3.507, "hse06": 4.597, "dielectric_dependent_pbe0": 5.87, "dielectric_dependent_pbe0_with_vibrations": 5.643}, "cations": {"Nb": {"anions_around": 5.438, "median_bond_angstrom": 1.919}, "Ti": {"anions_around": 4.75, "median_bond_angstrom": 1.876}}, "largest_force_left_ev_angstrom": 0.053, "structure_from_learned_potential": {"lattice_angstrom": [[12.325, 0.0, 0.0], [0.0, 12.325, 0.0], [0.0, 0.0, 12.325]], "sites_fractional": [["O", 0.8755, 0.1921, 0.6118], ["Nb", 0.6247, 0.9092, 0.5441], ["Ti", 0.9454, 0.817, 0.5293], ["Nb", 0.8497, 0.0803, 0.0449], ["O", 0.3855, 0.1052, 0.6816], ["O", 0.623, 0.5135, 0.9673], ["O", 0.1537, 0.7931, 0.9361], ["Nb", 0.4071, 0.264, 0.2957], ["Nb", 0.0475, 0.8069, 0.8241], ["O", 0.0213, 0.5594, 0.5303], ["O", 0.704, 0.9352, 0.8843], ["O", 0.9966, 0.521, 0.3226], ["Nb", 0.2271, 0.1039, 0.6024], ["Ti", 0.0476, 0.6373, 0.4099], ["O", 0.9888, 0.4093, 0.6892], ["O", 0.0359, 0.8175, 0.6565], ["O", 0.18, 0.0692, 0.9802], ["O", 0.5172, 0.2864, 0.4033], ["Ti", 0.7789, 0.8354, 0.9523], ["O", 0.1345, 0.0597, 0.2137], ["Ti", 0.3013, 0.321, 0.5309], ["Nb", 0.513, 0.2052, 0.6878], ["O", 0.9257, 0.8083, 0.9062], ["O", 0.5235, 0.0902, 0.8204], ["O", 0.0915, 0.7756, 0.4723], ["O", 0.5032, 0.7815, 0.2194], ["O", 0.0347, 0.2087, 0.7814], ["O", 0.544, 0.8188, 0.6304], ["O", 0.2118, 0.0921, 0.7665], ["Nb", 0.3122, 0.5454, 0.7314], ["O", 0.5331, 1.0, 0.4652], ["O", 0.5405, 0.5538, 0.1732], ["Ti", 0.4457, 0.8587, 0.1043], ["O", 0.8561, 0.1728, 0.1663], ["O", 0.0422, 0.9623, 0.8123], ["O", 0.9157, 0.9586, 0.5079], ["O", 0.3234, 0.1992, 0.1544], ["Nb", 0.239, 0.0673, 0.1225], ["O", 0.3017, 0.3383, 0.3726], ["O", 0.671, 0.7525, 0.0249], ["O", 0.4227, 0.3047, 0.6221], ["O", 0.4717, 0.339, 0.1769], ["Ti", 0.6021, 0.0419, 0.9388], ["O", 0.6975, 0.3683, 0.1366], ["O", 0.0206, 0.6449, 0.7792], ["O", 0.7271, 0.9862, 0.6299], ["Nb", 0.5812, 0.1411, 0.4077], ["O", 0.0024, 0.3332, 0.4893], ["O", 0.5361, 0.1478, 0.0406], ["Nb", 0.633, 0.6622, 0.9066], ["O", 0.8309, 0.3411, 0.3314], ["O", 0.8319, 0.9322, 0.0646], ["Ti", 0.4324, 0.2391, 0.0394], ["O", 0.9682, 0.1107, 0.9635], ["O", 0.1904, 0.2844, 0.6177], ["O", 0.3489, 0.9334, 0.8739], ["O", 0.7296, 0.1256, 0.9711], ["O", 0.3131, 0.7607, 0.5099], ["O", 0.5914, 0.3065, 0.7767], ["Nb", 0.7556, 0.6656, 0.4748], ["O", 0.9119, 0.7142, 0.4075], ["O", 0.4946, 0.3671, 0.9787], ["O", 0.0784, 0.1232, 0.5774], ["O", 0.5977, 0.1751, 0.572], ["O", 0.655, 0.1832, 0.2754], ["Ti", 0.2958, 0.7932, 0.8921], ["Ti", 0.5422, 0.654, 0.2797], ["Ti", 0.3515, 0.072, 0.8304], ["Ti", 0.8224, 0.0654, 0.5475], ["O", 0.454, 0.1182, 0.3147], ["O", 0.3555, 0.1877, 0.9235], ["Nb", 0.0661, 0.5407, 0.6848], ["O", 0.5379, 0.9406, 0.0254], ["O", 0.3049, 0.4739, 0.5537], ["Nb", 0.1935, 0.8096, 0.5964], ["O", 0.4202, 0.621, 0.6318], ["Nb", 0.3197, 0.611, 0.4749], ["O", 0.2195, 0.8165, 0.7453], ["O", 0.5261, 0.7308, 0.8248], ["O", 0.2268, 0.9556, 0.5653], ["Nb", 0.0122, 0.2553, 0.6398], ["O", 0.6754, 0.6449, 0.3408], ["O", 0.6934, 0.8232, 0.448], ["Ti", 0.5468, 0.6729, 0.6797], ["O", 0.7333, 0.0875, 0.4362], ["O", 0.3773, 0.7654, 0.0146], ["O", 0.4111, 0.4488, 0.7942], ["O", 0.1979, 0.6329, 0.6288], ["O", 0.7553, 0.71, 0.8447], ["O", 0.3066, 0.1672, 0.4923], ["Ti", 0.7594, 0.2672, 0.2256], ["O", 0.832, 0.7471, 0.5896], ["O", 0.3126, 0.6496, 0.8346], ["O", 0.3347, 0.9491, 0.1447], ["Ti", 0.0837, 0.0896, 0.864], ["Ti", 0.5489, 0.4304, 0.8429], ["Nb", 0.9191, 0.4308, 0.4161], ["O", 0.6024, 0.551, 0.7685], ["O", 0.6442, 0.636, 0.5711], ["O", 0.1819, 0.4718, 0.7613], ["O", 0.4385, 0.6092, 0.3817], ["O", 0.813, 0.5186, 0.4824], ["O", 0.2, 0.6079, 0.386], ["Ti", 0.5746, 0.4349, 0.0964]]}, "structure_after_r2scan": {"lattice_angstrom": [[12.545, -0.044, -0.13], [-0.044, 12.372, 0.138], [-0.13, 0.138, 12.101]], "sites_fractional": [["O", 0.884, 0.1918, 0.6064], ["Nb", 0.6435, 0.9168, 0.5483], ["Ti", 0.9474, 0.8154, 0.5206], ["Nb", 0.8466, 0.08, 0.0385], ["O", 0.3778, 0.1128, 0.6807], ["O", 0.6195, 0.5101, 0.9723], ["O", 0.1481, 0.7908, 0.9339], ["Nb", 0.4044, 0.2612, 0.3042], ["Nb", 0.0414, 0.8058, 0.8206], ["O", 0.0242, 0.5623, 0.5221], ["O", 0.6921, 0.9322, 0.8832], ["O", 0.9913, 0.5286, 0.3122], ["Nb", 0.2265, 0.1083, 0.5946], ["Ti", 0.0477, 0.6429, 0.3991], ["O", 0.9947, 0.4121, 0.6844], ["O", 0.04, 0.8178, 0.6513], ["O", 0.1702, 0.0695, 0.9841], ["O", 0.5167, 0.2792, 0.4093], ["Ti", 0.7751, 0.8353, 0.9474], ["O", 0.1398, 0.0574, 0.2225], ["Ti", 0.3026, 0.3294, 0.5314], ["Nb", 0.5101, 0.2051, 0.6914], ["O", 0.9197, 0.8068, 0.8961], ["O", 0.5156, 0.0894, 0.8223], ["O", 0.0909, 0.7786, 0.4644], ["O", 0.5007, 0.779, 0.2198], ["O", 0.0421, 0.2127, 0.7781], ["O", 0.5675, 0.821, 0.6379], ["O", 0.2079, 0.0896, 0.7629], ["Nb", 0.3142, 0.5512, 0.7313], ["O", 0.5332, 0.9926, 0.473], ["O", 0.5387, 0.5491, 0.1775], ["Ti", 0.437, 0.8575, 0.1063], ["O", 0.8532, 0.1705, 0.1623], ["O", 0.041, 0.961, 0.8083], ["O", 0.9205, 0.9578, 0.4987], ["O", 0.3239, 0.1955, 0.1604], ["Nb", 0.2378, 0.0666, 0.1268], ["O", 0.3104, 0.353, 0.3724], ["O", 0.678, 0.7497, 0.0281], ["O", 0.425, 0.3071, 0.6185], ["O", 0.4739, 0.331, 0.1843], ["Ti", 0.5963, 0.038, 0.9418], ["O", 0.6937, 0.3628, 0.1387], ["O", 0.0244, 0.6434, 0.7778], ["O", 0.754, 0.9761, 0.646], ["Nb", 0.5785, 0.1334, 0.4131], ["O", 0.008, 0.3404, 0.4829], ["O", 0.535, 0.143, 0.046], ["Nb", 0.6327, 0.66, 0.9113], ["O", 0.8363, 0.3419, 0.3275], ["O", 0.8325, 0.9322, 0.0588], ["Ti", 0.4329, 0.2336, 0.0449], ["O", 0.9589, 0.1112, 0.951], ["O", 0.1937, 0.2872, 0.6167], ["O", 0.3422, 0.9358, 0.8821], ["O", 0.7236, 0.122, 0.9669], ["O", 0.3099, 0.7676, 0.5029], ["O", 0.5863, 0.3066, 0.7805], ["Nb", 0.7574, 0.6646, 0.4781], ["O", 0.9119, 0.7179, 0.4004], ["O", 0.492, 0.363, 0.9827], ["O", 0.0807, 0.1286, 0.5688], ["O", 0.5952, 0.1661, 0.5806], ["O", 0.6647, 0.1793, 0.2903], ["Ti", 0.2881, 0.7941, 0.8925], ["Ti", 0.5406, 0.6518, 0.282], ["Ti", 0.3439, 0.0723, 0.831], ["Ti", 0.8329, 0.0586, 0.5533], ["O", 0.4564, 0.1136, 0.3185], ["O", 0.3508, 0.1819, 0.9303], ["Nb", 0.07, 0.5431, 0.6816], ["O", 0.5332, 0.9349, 0.028], ["O", 0.3055, 0.4811, 0.5571], ["Nb", 0.1937, 0.814, 0.5906], ["O", 0.4199, 0.6318, 0.6324], ["Nb", 0.3169, 0.6183, 0.4727], ["O", 0.2262, 0.8211, 0.7403], ["O", 0.5225, 0.7241, 0.8307], ["O", 0.2237, 0.9614, 0.5569], ["Nb", 0.0175, 0.259, 0.6331], ["O", 0.6731, 0.6492, 0.3418], ["O", 0.7009, 0.8245, 0.4541], ["Ti", 0.5502, 0.6761, 0.6807], ["O", 0.7243, 0.0613, 0.4534], ["O", 0.3689, 0.7632, 0.0187], ["O", 0.4121, 0.4531, 0.7951], ["O", 0.1991, 0.6383, 0.6248], ["O", 0.7466, 0.7122, 0.8391], ["O", 0.3033, 0.1768, 0.482], ["Ti", 0.7621, 0.263, 0.2271], ["O", 0.8426, 0.7396, 0.5903], ["O", 0.3099, 0.652, 0.8369], ["O", 0.33, 0.9476, 0.1481], ["Ti", 0.0807, 0.0884, 0.8618], ["Ti", 0.5479, 0.4311, 0.8451], ["Nb", 0.9207, 0.4376, 0.4107], ["O", 0.604, 0.5508, 0.7703], ["O", 0.6472, 0.6353, 0.572], ["O", 0.1862, 0.4747, 0.7577], ["O", 0.4361, 0.6119, 0.3839], ["O", 0.8154, 0.5185, 0.4799], ["O", 0.198, 0.6133, 0.3811], ["Ti", 0.5713, 0.4299, 0.1025]]}, "run_times": ["r²SCAN and HSE06 on the channel's crystal in our DFT code (8 atoms): 279 s on 16 vCPUs (AMD EPYC).", "melt, quench and vibrations of the glass with PET-MAD, 6 runs (104 atoms): 1,582 to 1,771 s each on 4 vCPUs (AMD EPYC).", "r²SCAN relaxation of the glass in our DFT code, 6 runs (104 atoms): 267 to 966 s each on 16 vCPUs (AMD EPYC, Intel Xeon).", "levels of the glass in our DFT code, once with HSE06 and twice with dielectric-dependent PBE0, 6 runs (104 atoms): 393 to 732 s each on 16 vCPUs (AMD EPYC, Intel Xeon).", "melt and quench of the insulator on the channel with PET-MAD, 10 runs (243 atoms): 1,373 to 2,457 s each on 16 vCPUs (AMD EPYC).", "r²SCAN relaxation of the stack in our DFT code, 10 runs (243 atoms): 289 to 676 s each on 16 vCPUs (AMD EPYC, Intel Xeon)."]}